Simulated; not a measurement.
{"reaction": "Ti(C5Me5)(OtBu)3 → Ti(C5Me5)(OH)(OtBu)2 + Me2C=CH2", "what": "Loss of an alkene from OtBu in tris(tert-butoxo)(pentamethylcyclopentadienyl)titanium, in the gas", "ligands": {"C5Me5": "pentamethylcyclopentadienyl", "OtBu": "tert-butoxo", "OH": "hydroxo"}, "about": "Each species is calculated as one uncharged molecule in vacuum, in its lowest form found, whatever its form in a real solid, liquid or vapour. Molecules are chosen to fill series, and some have never been made.", "series": ["Loss of an alkene from OtBu in Ti(OtBu)3Z, in the gas"], "method": {"program": "The DFT code, in Gaussian basis sets, with all electrons and scalar relativity (X2C).", "structures": "Shapes, conformers and spins were searched with the learned potential OrbMol-v2. The lowest few of each spin were then relaxed in PBE0-D3(BJ), which also gave the harmonic vibrations. That used x2c-TZVPPall on C and H, and the energies' basis on other atoms.", "energies": "Single points on those structures, each with a search for lower electronic states, in x2c-TZVPPall (quadruple zeta from K on) with added diffuse functions, and with no counterpoise correction. Open shells are unrestricted, and so is a singlet where that lowers it. Each species has the spin that is lowest in ωB97M-V, which is the main method. ωB97M(2) is a double hybrid.", "thermal_terms": "An ideal gas at 1 bar, of rigid rotors with PBE0-D3(BJ)'s unscaled harmonic vibrations. The entropy of modes under about 100 cm⁻¹ is damped by Grimme's formula. Only one conformer counts, so entropies and free energies of floppy molecules are rough. All the methods share these terms, and the spin–orbit shift.", "charges_and_bond_orders": "Intrinsic charges and spin populations come from the DFT code's own form of intrinsic atomic orbitals, and bond orders are Wiberg–Mayer indices in similar orbitals.", "spin_orbit_coupling": "Only degenerate radicals' first-order lowering is counted, from their PBE0 orbitals, or for a free atom from the DFT code's built-in PBE atom."}, "check_against_measurements": "This kind of step is unchecked, as the check had no such case. On 16 measured enthalpies of reductive elimination (of H2, CH4, SiH4 or a halogen, mostly from groups 13 and 14), ωB97M-V is off by a mean of 11 kJ/mol (3.7%), and passes the marks that were set beforehand.", "check_of_the_search": "Of 139 random reactions that were searched again, with 2.5 times the effort and other random starts, 0 of 263 species and 2 of 32 saddles came out over 4 kJ/mol lower. The largest fall in a barrier was 41 kJ/mol (13%). The reaction enthalpies moved by a mean of 0.1 kJ/mol (0.04%). That leaves out 1 whose repeat hadn't ended.", "products_less_reactants": {"enthalpy_at_298_K_kJ_per_mol": {"ωB97M-V": 68.2, "PBE0-D3(BJ)": 73.0, "r²SCAN-D4": 66.1, "ωB97M(2)": 71.0}, "agreement": "The 4 values agree on its sign. They span 7 kJ/mol, or 10% of ωB97M-V's.", "its_parts_kJ_per_mol": {"ωB97M-V electronic energy": 78.8, "spin–orbit shift": 0.0, "PBE0-D3(BJ) zero-point energy": -12.9, "heating to 298 K": 2.3}, "PBE0-D3(BJ)_entropy_at_298_K_J_per_mol_K": 198, "ωB97M-V_Gibbs_energy_at_1_bar_kJ_per_mol": {"298 K": 9, "500 K": -33, "700 K": -75}, "D3(BJ)_dispersion's_part_of_PBE0's_value_kJ_per_mol": 31.9}, "barrier": {"path": "One step, in the reactant's spin, in which a hydrogen moves from the alkyl group's second carbon to the ligand's donor atom, whose bond to that group breaks. No other mechanism was searched, and one may be faster.", "search": "It's the lowest found in 48 tries with the learned potential OrbMol-v2, refined in PBE0-D3(BJ). Only the potential's own saddle, which lies close by, was followed downhill to both sides.", "check_against_measurements": "This kind of step is unchecked, as the check had no such case. A check on 9 measured activation energies (of β-hydride elimination from alkyls of B, Al and Ga, and of the decay of SiH4, Si2H6 and GeH4) missed its marks, as only 5 gave a saddle in PBE0. With ωB97M-V added for such saddles, 9 of the same cases give one, and ωB97M-V is off by a mean of 10 kJ/mol (6.3%), and most on Si2H6, whose saddle lies under its products. Its changes between like molecules are 83% off, and too few are clear for a verdict.", "from_the_separate_reactants_to_the_saddle_without_tunnelling": {"enthalpy_at_298_K_kJ_per_mol": {"ωB97M-V": 230.6, "PBE0-D3(BJ)": 225.0, "r²SCAN-D4": 204.4, "ωB97M(2)": 226.4}, "agreement": "The 4 values agree on its sign. They span 26 kJ/mol, or 11% of ωB97M-V's.", "its_parts_kJ_per_mol": {"ωB97M-V electronic energy": 249.0, "spin–orbit shift": 0.0, "PBE0-D3(BJ) zero-point energy": -18.9, "heating to 298 K": 0.5}, "PBE0-D3(BJ)_entropy_at_298_K_J_per_mol_K": 3, "ωB97M-V_Gibbs_energy_at_1_bar_kJ_per_mol": {"298 K": 230, "500 K": 229, "700 K": 228}, "D3(BJ)_dispersion's_part_of_PBE0's_value_kJ_per_mol": -1.7}, "saddle_in_PBE0-D3(BJ)": {"imaginary_wavenumber_cm⁻¹": 992, "breaking": [{"bond": "C–H", "length_Å": 1.195, "order": 0.6}, {"bond": "O–C", "length_Å": 2.328, "order": 0.18}], "forming": [{"bond": "O–H", "length_Å": 1.542, "order": 0.19}], "moving_hydrogen's_intrinsic_charge_e": 0.3, "centre's_intrinsic_charge_e": 1.4, "atoms_Å": "Ti 0.000 0.000 0.000; C 0.544 -2.144 -2.678; C 0.579 -0.719 -2.254; C -0.508 0.182 -2.383; C -1.851 -0.192 -2.908; C -0.071 1.455 -1.951; C -0.841 2.727 -1.996; C 1.277 1.335 -1.533; C 2.133 2.437 -1.011; C 1.684 -0.008 -1.736; C 3.045 -0.549 -1.474; H 0.574 -2.226 -3.769; H 1.392 -2.706 -2.286; H -0.370 -2.632 -2.336; H -2.276 -1.028 -2.347; H -2.554 0.639 -2.851; H -1.794 -0.498 -3.957; H -1.916 2.552 -2.011; H -0.589 3.300 -2.894; H -0.623 3.355 -1.132; H 2.670 2.949 -1.817; H 1.541 3.190 -0.488; H 2.882 2.056 -0.314; H 3.477 -0.106 -0.576; H 3.723 -0.339 -2.308; H 3.027 -1.629 -1.326; C -3.355 0.886 0.421; C -2.337 1.588 1.312; C -2.508 1.120 2.756; C -2.536 3.099 1.250; O -1.032 1.284 0.891; H -3.182 -0.191 0.431; H -4.374 1.087 0.757; H -3.258 1.235 -0.608; H -3.519 1.320 3.118; H -2.320 0.050 2.827; H -1.806 1.645 3.408; H -1.774 3.604 1.848; H -2.458 3.456 0.224; H -3.518 3.380 1.638; C -1.996 -3.697 0.072; C -1.006 -2.794 0.797; C -1.474 -2.571 2.231; C 0.383 -3.424 0.805; O -0.969 -1.563 0.124; H -2.979 -3.223 0.039; H -2.093 -4.662 0.574; H -1.668 -3.874 -0.954; H -1.514 -3.511 2.785; H -2.471 -2.126 2.237; H -0.787 -1.895 2.742; H 0.383 -4.364 1.362; H 1.096 -2.735 1.261; H 0.710 -3.629 -0.215; C 1.268 2.218 2.752; C 1.873 0.921 3.071; C 1.113 -0.005 3.932; C 3.200 0.603 2.679; O 1.336 -0.164 1.083; H 0.963 2.699 3.689; H 1.941 2.873 2.205; H 0.348 2.047 2.169; H 0.041 0.083 3.770; H 1.436 -1.034 3.793; H 1.327 0.280 4.971; H 2.722 0.123 1.695; H 3.690 -0.197 3.226; H 3.837 1.436 2.399"}}, "rates": {"method": "Transition-state theory for this one path, with no tunnelling or recrossing. It's capped where the step or its reverse would outrun the collisions of hard spheres 5 Å across. It's the forward rate alone, in the high-pressure limit, so a small molecule at a reactor's pressure can be far slower, and a surface far faster. The rates aren't checked against measurements, and an error of 10 kJ/mol changes one 8-fold at 300 °C. The methods share their entropies, whose error can be tenfold too, and isn't in the spread.", "200 °C": {"log10_of_the_rate_per_s": {"ωB97M-V": -12.3, "PBE0-D3(BJ)": -11.7, "r²SCAN-D4": -9.4, "ωB97M(2)": -11.8}, "spread_across_methods_in_powers_of_ten": 2.9, "in_ωB97M-V": {"set_by": "the saddle", "ΔH_kJ_per_mol": 231, "log10_of_the_prefactor_of_exp(−ΔH/RT)_per_s": 13.2}}, "300 °C": {"log10_of_the_rate_per_s": {"ωB97M-V": -7.8, "PBE0-D3(BJ)": -7.2, "r²SCAN-D4": -5.4, "ωB97M(2)": -7.4}, "spread_across_methods_in_powers_of_ten": 2.4, "in_ωB97M-V": {"set_by": "the saddle", "ΔH_kJ_per_mol": 231, "log10_of_the_prefactor_of_exp(−ΔH/RT)_per_s": 13.3}}, "400 °C": {"log10_of_the_rate_per_s": {"ωB97M-V": -4.6, "PBE0-D3(BJ)": -4.1, "r²SCAN-D4": -2.5, "ωB97M(2)": -4.2}, "spread_across_methods_in_powers_of_ten": 2.0, "in_ωB97M-V": {"set_by": "the saddle", "ΔH_kJ_per_mol": 231, "log10_of_the_prefactor_of_exp(−ΔH/RT)_per_s": 13.3}}}, "species": [{"species": "Ti(C5Me5)(OtBu)3", "name": "tris(tert-butoxo)(pentamethylcyclopentadienyl)titanium", "formula": "C22H42O3Ti", "spin": "singlet", "starts_relaxed": {"by the learned potential": 48, "by DFT, until clearly higher": 1}, "in_PBE0-D3(BJ)": {"bonds_to_the_centre": [{"ligand": "C5Me5", "count": 1, "binds": "by 5 of its 5 possible donor atoms", "distances_Å": {"Ti–C": [2.402, 2.41, 2.412, 2.416, 2.418]}, "sum_of_those_bonds'_orders": 1.02, "ligand's_intrinsic_charge_e": -0.32}, {"ligand": "OtBu", "count": 3, "distances_Å": {"Ti–O": 1.81}, "bond_order": 0.95, "relaxed_force_constant_N_per_m": 290, "ligand's_intrinsic_charge_e": -0.37}], "angles_degrees": {"C5Me5–Ti–O": [114, 115], "O–Ti–O": [104]}, "centre's_charge_e": {"intrinsic": 1.43, "Bader": 2.2}, "dipole_moment_D": 0.26, "highest_filled_level_eV": -5.79, "orbital_gap_eV": 5.3, "zero_point_energy_kJ_per_mol": 1576.5, "entropy_at_298_K_J_per_mol_K": 859, "strongest_harmonic_infrared_bands_[cm⁻¹,km/mol]": [[572, 220], [1034, 698], [1065, 253], [1215, 402], [1244, 283]], "atoms_Å": "Ti 0.000 0.000 0.000; C 0.996 -2.237 -2.445; C 0.791 -0.797 -2.135; C -0.400 -0.062 -2.375; C -1.667 -0.633 -2.912; C -0.149 1.287 -2.042; C -1.078 2.436 -2.205; C 1.183 1.384 -1.567; C 1.844 2.646 -1.128; C 1.768 0.095 -1.644; C 3.170 -0.270 -1.302; H 1.246 -2.374 -3.502; H 1.812 -2.663 -1.861; H 0.097 -2.820 -2.246; H -1.915 -1.574 -2.417; H -2.507 0.046 -2.766; H -1.588 -0.832 -3.985; H -2.122 2.123 -2.185; H -0.903 2.939 -3.161; H -0.937 3.171 -1.413; H 2.112 3.270 -1.985; H 1.192 3.239 -0.484; H 2.760 2.445 -0.572; H 3.664 0.525 -0.746; H 3.756 -0.453 -2.208; H 3.215 -1.170 -0.688; C -3.482 0.804 0.492; C -2.387 1.554 1.240; C -2.378 1.147 2.708; C -2.597 3.059 1.128; O -1.140 1.235 0.671; H -3.291 -0.269 0.525; H -4.461 1.003 0.932; H -3.506 1.114 -0.554; H -3.332 1.383 3.183; H -2.200 0.076 2.802; H -1.589 1.679 3.242; H -1.770 3.588 1.606; H -2.645 3.364 0.083; H -3.527 3.356 1.617; C -1.978 -3.649 -0.112; C -1.070 -2.827 0.795; C -1.735 -2.643 2.154; C 0.281 -3.509 0.966; O -0.882 -1.565 0.204; H -2.926 -3.130 -0.262; H -2.183 -4.628 0.327; H -1.511 -3.803 -1.086; H -1.907 -3.608 2.635; H -2.697 -2.140 2.041; H -1.101 -2.041 2.805; H 0.169 -4.469 1.474; H 0.946 -2.875 1.553; H 0.744 -3.686 -0.005; C 1.778 1.838 2.578; C 1.905 0.327 2.442; C 1.186 -0.366 3.592; C 3.371 -0.085 2.424; O 1.319 -0.081 1.230; H 2.181 2.177 3.534; H 2.323 2.339 1.777; H 0.730 2.132 2.512; H 0.132 -0.087 3.600; H 1.258 -1.449 3.488; H 1.625 -0.083 4.551; H 3.897 0.412 1.609; H 3.457 -1.164 2.281; H 3.860 0.181 3.363"}}, {"species": "Ti(C5Me5)(OH)(OtBu)2", "name": "bis(tert-butoxo)(hydroxo)(pentamethylcyclopentadienyl)titanium", "formula": "C18H34O3Ti", "spin": "singlet", "starts_relaxed": {"by the learned potential": 48, "by DFT, until clearly higher": 2}, "in_PBE0-D3(BJ)": {"bonds_to_the_centre": [{"ligand": "C5Me5", "count": 1, "binds": "by 5 of its 5 possible donor atoms", "distances_Å": {"Ti–C": [2.365, 2.371, 2.391, 2.41, 2.412]}, "sum_of_those_bonds'_orders": 1.08, "ligand's_intrinsic_charge_e": -0.29}, {"ligand": "OH", "count": 1, "distances_Å": {"Ti–O": 1.837}, "bond_order": 0.93, "relaxed_force_constant_N_per_m": 294, "ligand's_intrinsic_charge_e": -0.42}, {"ligand": "OtBu", "count": 1, "distances_Å": {"Ti–O": 1.791}, "bond_order": 0.99, "relaxed_force_constant_N_per_m": 321, "ligand's_intrinsic_charge_e": -0.34}, {"ligand": "OtBu", "count": 1, "distances_Å": {"Ti–O": 1.823}, "bond_order": 0.91, "relaxed_force_constant_N_per_m": 276, "ligand's_intrinsic_charge_e": -0.39}], "angles_degrees": {"C5Me5–Ti–O": [110, 114, 120], "O–Ti–O": [100, 105, 106]}, "centre's_charge_e": {"intrinsic": 1.44, "Bader": 2.19}, "dipole_moment_D": 1.52, "highest_filled_level_eV": -6.03, "orbital_gap_eV": 5.46, "zero_point_energy_kJ_per_mol": 1280.3, "entropy_at_298_K_J_per_mol_K": 767, "strongest_harmonic_infrared_bands_[cm⁻¹,km/mol]": [[589, 219], [1021, 321], [1063, 328], [1234, 302], [3135, 229]], "atoms_Å": "Ti 0.000 0.000 0.000; C 0.192 1.419 -3.078; C 0.718 1.503 -1.688; C 1.882 0.881 -1.181; C 2.827 -0.002 -1.921; C 2.034 1.280 0.175; C 3.164 0.885 1.060; C 0.972 2.149 0.503; C 0.725 2.813 1.811; C 0.145 2.272 -0.641; C -1.090 3.099 -0.724; H 0.482 2.302 -3.655; H 0.573 0.543 -3.601; H -0.897 1.359 -3.091; H 3.054 -0.913 -1.364; H 2.423 -0.303 -2.886; H 3.775 0.511 -2.108; H 3.558 -0.098 0.791; H 2.871 0.860 2.111; H 3.997 1.588 0.973; H 1.354 2.399 2.599; H -0.316 2.688 2.114; H 0.934 3.885 1.750; H -1.652 3.049 0.209; H -1.747 2.762 -1.526; H -0.849 4.149 -0.915; O 0.952 -1.313 0.864; H 1.790 -1.229 1.316; C -2.136 -1.781 -3.062; C -1.086 -2.126 -2.015; C -1.585 -3.235 -1.099; C 0.217 -2.549 -2.678; O -0.853 -0.980 -1.233; H -1.776 -0.983 -3.713; H -3.053 -1.442 -2.578; H -2.371 -2.651 -3.678; H -1.755 -4.156 -1.661; H -0.848 -3.431 -0.318; H -2.524 -2.944 -0.625; H 0.577 -1.766 -3.347; H 0.977 -2.734 -1.917; H 0.077 -3.460 -3.262; C -2.802 0.987 2.930; C -2.442 0.021 1.809; C -2.150 -1.359 2.381; C -3.570 -0.045 0.788; O -1.291 0.530 1.173; H -2.990 1.983 2.523; H -3.697 0.657 3.461; H -1.980 1.055 3.644; H -3.021 -1.751 2.912; H -1.311 -1.307 3.076; H -1.884 -2.057 1.587; H -4.485 -0.434 1.240; H -3.775 0.950 0.390; H -3.286 -0.692 -0.043"}}, {"species": "Me2C=CH2", "name": "isobutene", "formula": "C4H8", "smiles": "C=C(C)C", "spin": "singlet"}], "run_times": ["search over shapes, conformers and spins, with the learned potential OrbMol-v2, 3 runs (12 to 68 atoms): 18 to 1,924 s each on 4 vCPUs (AMD EPYC, Intel Xeon).", "PBE0-D3(BJ) relaxations and vibrations, in the DFT code (68 atoms): 65 s on one H200.", "single points in four functionals, with PBE0's charges and bond orders, in the DFT code, 2 runs (68 atoms): 49 to 70 s each on one H200.", "PBE0-D3(BJ) relaxations and vibrations, in the DFT code (56 atoms): 2,642 s on 32 vCPUs (Intel Xeon).", "single points in four functionals, with PBE0's charges and bond orders, in the DFT code (56 atoms): 1,316 s on 32 vCPUs (Intel Xeon).", "PBE0-D3(BJ) relaxations and vibrations, in the DFT code (12 atoms): 16 s on 4 vCPUs (AMD EPYC).", "single points in four functionals, with PBE0's charges and bond orders, in the DFT code (12 atoms): 53 s on 4 vCPUs (AMD EPYC).", "search for the saddle point, with the learned potential OrbMol-v2 (68 atoms): 4,305 s on 4 vCPUs (AMD EPYC).", "PBE0-D3(BJ) saddle search and vibrations, in the DFT code (68 atoms): 99 s on one H200."]}